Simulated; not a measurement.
{"formula": "Ba6TeSe3S2", "space_group": "C2/m", "property": "large polarons", "method": {"name": "r²SCAN+rVV10, by Fröhlich's model and Feynman's solution of it, from the band masses, the Born charges and the vibrations at Γ, with the response to a field in r²SCAN", "program": "dft", "known_error": "In our tests on six simple semiconductors and halides, the electrons' coupling lay within 20% of the value that follows from measurements in five (listed by Devreese, arXiv:cond-mat/0004497) and was half of it in CuCl (whose measured phonon we took from memory), and holes, edges of d or f bands and compounds of Pb, Bi or Po weren't tested."}, "notes": ["Spin–orbit coupling is left out. Where an edge is made of the levels of Te or Se, other than s levels, it can change that carrier's mass severalfold, and the other values change with the mass.", "Masses are in electron masses, at the polar phonons' energy from each band edge, and α is the Fröhlich coupling. The model leaves out short-range forces, which can trap a carrier whatever its α.", "Here k is in the reciprocal vectors of the cell that is given.", "The remaining notes are on the crystal's structure and ground state.", "The gap in r²SCAN+rVV10 is typically 20 to 30% too narrow, by our tests.", "With spin–orbit coupling a gap in r²SCAN+rVV10 is usually too narrow, so it needn't be nearer the real one than the gap without."], "caution": "Some of these results are doubtful; see the notes after them.", "values": {"electron_frohlich_coupling": null, "electron_polaron_binding_meV": null, "electron_polaron_mass_m_e": null, "hole_frohlich_coupling": 2.59, "hole_polaron_binding_meV": 63, "hole_polaron_mass_m_e": 1.1, "mean_longitudinal_polar_phonon_meV": 23}, "structure": {"cell": {"a": 20.36, "b": 4.671, "c": 9.36, "beta": 103.25}, "sites": [["Ba", "4i", 0.1692, 0, 0.5786], ["Ba", "4i", 0.1714, 0, 0.0923], ["Ba", "4i", 0.4971, 0, 0.7367], ["Te", "2a", 0, 0, 0], ["Se", "2c", 0, 0, 0.5], ["Se", "4i", 0.3349, 0, 0.169], ["S", "4i", 0.3315, 0, 0.6632]], "relaxed_in": "r²SCAN+rVV10", "starting_structure": "a calculated one from the Alexandria database"}, "ground_state": {"method": "r²SCAN+rVV10", "program": "dft", "energy_above_hull_meV_per_atom": 25, "magnetic_order": "none"}, "notes_on_the_results": {"notes": ["ε∞ is 4.80 and ε₀ is 12.8, and 1/ε∞ − 1/ε₀, as a mean over directions, is 0.130. The longitudinal polar modes that screen most lie between 17 and 26 meV.", "Electrons, at the zone-boundary point k = (1, 0, 0): the conductivity mass is 0.41, and α uses ⟨√m⟩² = 0.45. Summed over the polar modes, α is 2.12, and with a mean phonon of 23 meV the length √(ħ/2mω) is 19.1 Å. The polaron is bound by 50.9 meV, and its mass is 0.65. With the band's anisotropy, the coupling is taken to add to the polaron's mass as α = 2.37 would in a round band. By direction and band, the masses run from about 0.30 to 1.2 or more, so one mass stands for them only roughly. None of these numbers for the electrons counts as a value, since in r²SCAN+rVV10 another valley at the zone-boundary point k = (0.5, 0.5, 0), or a flat stretch of the band, lies within 0.05 eV of their edge, and the model leaves that out.", "Holes, at Γ: the conductivity mass is 0.56, and α uses ⟨√m⟩² = 0.67. Summed over the polar modes, α is 2.59, and with a mean phonon of 23 meV the length √(ħ/2mω) is 15.6 Å. The polaron is bound by 62.7 meV, and its mass is 1.1. With the band's anisotropy, the coupling is taken to add to the polaron's mass as α = 3.28 would in a round band. By direction and band, the masses run from about 0.26 to 2.6 or more, so one mass stands for them only roughly. At 0.32 Å⁻¹ from this edge the band is still within 0.05 eV of it, where even the heaviest fitted mass would put it 0.15 eV away. So the band is flatter along that way than the model takes it to be, or has another valley there, and these carriers' values are rough."]}, "run_times": {"this_property": ["r²SCAN+rVV10 finite-difference Γ-point phonons with their ground state (12 atoms, 36 k-points): 76 s on 16 vCPUs (AMD EPYC).", "r²SCAN DFPT permittivity and Born charges with their ground state (12 atoms, 36 k-points, further k-points of its own for the field's response): 44 s on 16 vCPUs (AMD EPYC).", "r²SCAN+rVV10 single point with band energies, 4 runs (12 atoms, 25 k-points): from 12 s to 24 s (both of those: bands at 105 k-points) on 16 vCPUs, summing to 62 s.", "r²SCAN+rVV10 single point with band energies (12 atoms, 25 k-points, bands at 10 k-points): 24 s on 4 vCPUs (Intel Xeon).", "Together these used 50 vCPU-minutes."]}}